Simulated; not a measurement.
{"step": "CCCC* → 2 C2*", "face": "IrSi(011)", "about": "Part of a survey of atoms and small clusters of C, B, Si and P, some with N or O, which a precursor or co-reactant might leave in the thermal atomic layer deposition of IrSi on itself. The slab was cut from the crystal at rev-vdW-DF2's lattice (a = 5.556, b = 3.295, c = 6.265 Å), and is 7.4 Å thick, with its lowest 50% of atoms held and Si outermost. In rev-vdW-DF2 it had the lowest surface energy, by only 1 to 3%, of 38 endings of 9 low-index faces that aren't polar, each in its smallest cell, at chemical potentials midway between those of the film's equilibria with its two neighbouring solids. In rev-vdW-DF2's tests of this slab with Cl, CO and an adatom, a finer k-mesh than the energies' moved an energy of adsorption by up to 0.03 eV (1.6%), and more held layers by 0.07 eV (4.1%), where the percentages are of those energies' mean size.", "method": "Plane-wave PAW DFT in our DFT code. rev-vdW-DF2 made the structures and vibrations, from starts that learned potentials proposed, and r²SCAN+rVV10, optB88-vdW and RPBE are single points on those structures. optB88-vdW is close kin to rev-vdW-DF2, so their agreement shows little, and RPBE has no dispersion, so it binds large fragments too weakly. A star marks what is adsorbed. Each fragment is alone in its cell on a clean face, where a film that grows is crowded and rough. Energies are electronic, with no zero-point energy unless they say so. The slab is Ir48Si48, with its lowest 48 atoms held, in a cell of 1.57 nm² by 22.5 Å, with a dipole correction. Its k-mesh is 2×2 shifted for structures and 2×2 shifted for energies, which are extrapolated from a Gaussian smearing of 0.2 eV. Each energy had a search for lower electronic states. rev-vdW-DF2's also tested for a magnet, and the other methods have spin only where it found one. Wavenumbers are with the slab held still, so by the reduced mass the stretch of a bond to one of its atoms is too low, by up to about half where that atom is much the lighter. Reactants and products are each at their lowest found, and apart, from runs that aren't among those timed here. Atoms count as bonded within 1.22 times the sum of their covalent radii plus 0.1 Å, and hollows of different stacking aren't told apart.", "search": "The learned potential PET-MAD began 18 scans and 40 guesses with the bonds half made, and refined the lowest, which it also tried at 24 other places. Another learned potential climbed from 32 copies of the lowest tops. DFT tried 2 of the lowest paths, and a lower one may exist. Moves between sites and conformers are taken to be faster than the step. One calculator jumped between all these structures, which is the likely cause of any warning on its trajectory's energy.", "known_errors": ["Against 15 barriers of small molecules on Ru, Rh, Ir and NiAl, derived from measurements (three are those of functionals that match molecular beams, one of them RPBE), the mean absolute error was 0.41 eV (46% of the mean size) in rev-vdW-DF2, 0.50 (55%) in r²SCAN+rVV10, 0.35 (39%) in optB88-vdW and 0.16 (18%) in RPBE. On average rev-vdW-DF2 put the 7 from the gas 0.56 eV (77%) too low, the 5 splittings on the surface 0.29 eV (31%) too low and the 3 recombinations 0.28 eV (22%) too high. In rev-vdW-DF2, 29 differences between them of over 0.2 eV (0.87 on average) were 58% off, and 86% had the right sign. So rev-vdW-DF2 missed our pass mark (0.2 eV and 25%, with differences under 50% off and 85% right in sign). RPBE met it. Trends between faces are barely tested. No measured case had a halogen, a precursor or a large ligand, or was on Mo or a silicide.", "No measured case had B, Si, P, a bare cluster or a C–C scission, and the error in an energy of formation grows with each atom.", "A random 162 steps were searched again on PET-MAD alone, about three times as hard and from another seed. In rev-vdW-DF2 its top was over 0.1 eV lower (about 14% of a typical barrier) in 24, and that much higher in 11. Only 10 of the lower ones were converged saddles that lead to the products, and those were at most 0.5 eV lower.", "As a test of the program alone, VASP made r²SCAN+rVV10 single points on the same structures for 1099 steps of smaller fragments without spin. Its barriers differed from our DFT code's by a mean 0.004 eV (0.6% of their mean size), and by at most 0.03."], "outcome": "The top is a saddle that was converged on DFT's forces, with a negative curvature along its mode. DFT relaxations from its two sides gave the structures before and after it. Those could stop at 0.05 eV/Å, so either may be a shelf and no true minimum.", "top_above_the_reactants_eV": {"rev-vdW-DF2": 1.52, "r²SCAN+rVV10": 1.75, "optB88-vdW": 1.61, "RPBE": 1.69, "range": "0.23 eV, 14% of their mean size (0.23 eV without RPBE)"}, "reaction_energy_eV": {"rev-vdW-DF2": 0.43, "r²SCAN+rVV10": 0.49, "optB88-vdW": 0.44, "RPBE": 0.49, "range": "0.06 eV, 13% of their mean size (0.06 eV without RPBE)", "signs": "agree"}, "rates": {"about": "By transition-state theory, at kT/h over the highest in free energy of the top and the two sides, with no tunnelling, diffusion or count of equivalent paths. Where two fragments meet, a constant is per site, and is to be multiplied by both coverages. The adsorbate's atoms vibrate harmonically on a rigid slab, with imaginary modes and those under 50 cm⁻¹ raised to that, which understates the entropy of what is loosely bound.", "°C": [200, 300, 400], "forward": {"rev-vdW-DF2_zero_point_change_to_the_top_eV": -0.07, "rev-vdW-DF2_prefactor_over_the_top_at_300_°C_per_s": "1.8e+12", "log10_rate_constant_per_s": {"rev-vdW-DF2": [-3.2, -0.5, 1.4], "r²SCAN+rVV10": [-5.7, -2.5, -0.3], "optB88-vdW": [-4.2, -1.3, 0.7], "RPBE": [-5.0, -2.0, 0.2], "range": [2.5, 2.0, 1.7], "range_without_RPBE": [2.5, 2.0, 1.7]}}, "backward": {"rev-vdW-DF2_zero_point_change_to_the_top_eV": -0.05, "rev-vdW-DF2_prefactor_over_the_top_at_300_°C_per_s": "6.9e+12", "log10_rate_constant_per_s": {"rev-vdW-DF2": [1.7, 3.7, 5.1], "r²SCAN+rVV10": [-0.1, 2.2, 3.8], "optB88-vdW": [0.9, 3.0, 4.5], "RPBE": [0.6, 2.7, 4.3], "range": [1.8, 1.5, 1.3], "range_without_RPBE": [1.8, 1.5, 1.3]}}}, "in_rev-vdW-DF2": {"apart": {"CCCC*": "C to 1 Si; C to 1 Ir and 1 Si", "C2*": "C to 2 Ir; C to 1 Ir and 1 Si"}, "along_the_path": {"before": {"eV_against_the_top_on_the_structures_mesh": -1.3, "parting_C2–C3_Å": 1.41, "bonded": "C to 2 Ir and 1 Si; C to 1 Si; C to 1 Ir and 1 Si"}, "top": {"eV_against_the_top_on_the_structures_mesh": 0.0, "parting_C2–C3_Å": 2.21, "bonded": "C to 2 Ir (×2); C to 1 Si; C to 1 Ir and 1 Si"}, "after": {"eV_against_the_top_on_the_structures_mesh": -1.03, "parting_C2–C3_Å": 3.56, "bonded": "C to 2 Ir (×2); C to 1 Ir and 1 Si (×2)"}}, "at_the_top": {"bonds_to_the_slab_Å": {"C1–Ir(s)": [1.99, 2.22], "C2–Si(s)": [1.88], "C3–Ir(s)": [2.07, 2.38], "C4–Si(s)": [1.88], "C4–Ir(s)": [2.28]}, "own_bonds_Å": {"C1–C2": 1.31, "C3–C4": 1.3}, "bader_charge_e": -2.03, "bader_charges_e": {"C1": -0.38, "C2": -0.64, "C3": -0.21, "C4": -0.8}, "work_function_eV": {"clean": 4.95, "with_it": 5.22}, "d_band_centre_of_the_bonded_atoms_when_clean_eV": -2.11, "largest_move_of_a_slab_atom_Å": 0.33, "wavenumbers_cm-1": "429i 234 278 319 337 397 413 456 504 589 1499 1570", "structure_Å": "C1 0.00 0.00 0.85; C2 -1.13 -0.36 1.41; C3 -1.38 -2.50 0.95; C4 -0.70 -3.60 1.13; Ir(s) -0.41 1.47 -0.77; Ir(s) 1.59 -0.42 -0.27; Si(s) -2.43 0.27 0.21; Ir(s) -0.02 -2.98 -0.95; Ir(s) -2.64 -2.06 -0.64; Si(s) -0.26 -5.19 0.25"}}, "run_times": ["a search for a fragment's poses with the learned potential PET-MAD (100 atoms): 403 s on 16 vCPUs (AMD EPYC).", "a search for a step's saddles with the learned potential PET-MAD (100 atoms): 727 s on 16 vCPUs (AMD EPYC).", "rev-vdW-DF2 search for a saddle and its ends in our DFT code, with the learned potential PET-MAD choosing the steps (100 atoms): 955 s on 16 vCPUs (AMD EPYC).", "rev-vdW-DF2 relaxation of a slab in our DFT code (96 atoms): 55 s on 16 vCPUs (AMD EPYC).", "rev-vdW-DF2 single point on a slab in our DFT code, with a search for lower electronic states, 3 runs (96 to 100 atoms): 24 to 241 s each on 16 vCPUs (AMD EPYC).", "r²SCAN+rVV10 single point on a slab in our DFT code, with a search for lower electronic states, 2 runs (96 to 100 atoms): 126 to 233 s each on 16 vCPUs (AMD EPYC, Intel Xeon).", "optB88-vdW single point on a slab in our DFT code, with a search for lower electronic states, 2 runs (96 to 100 atoms): 24 to 150 s each on 16 vCPUs (AMD EPYC, Intel Xeon).", "RPBE single point on a slab in our DFT code, with a search for lower electronic states, 2 runs (96 to 100 atoms): 22 to 38 s each on 16 vCPUs (AMD EPYC).", "searches for saddles and their ends with a learned potential, and not DFT (100 atoms): 10 s on one shared H100.", "rev-vdW-DF2 force constants of an adsorbate by finite differences in our DFT code (100 atoms): 1,084 s on 16 vCPUs (Intel Xeon)."]}